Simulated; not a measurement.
{"formula": "La2Y3Si4", "space_group": "P2_1/c", "property": "electric field gradients and quadrupole couplings", "method": {"name": "r²SCAN", "program": "dft", "known_error": "In our tests on 74 crystals, none a known magnet or with a U, 83 quadrupole couplings lay typically 10% from the measured ones, but small ones can be far off, and in four salts with nearly degenerate d orbitals Fe's Mössbauer splittings were mostly 1.6 to 3 times too large."}, "notes": ["The gradients are for atoms at rest. Vzz is the tensor's principal value of largest size. A coupling is the size of eQVzz/h, for the isotope's tabulated quadrupole moment Q (Stone, IAEA, INDC(NDS)-0833, 2021). A site's number counts its element's sites in the structure's order.", "The gradients are those of the magnetic state, whose order, uneven filling of the orbitals or slight distortion can give a site a gradient or an asymmetry that the structure's symmetry forbids. Where it makes a site's atoms differ, the largest is given. An NQR line leaves out the hyperfine field of that order, which would split it."], "caution": "Some of these results are doubtful; see the notes after them.", "structure": {"cell": {"a": 7.834, "b": 7.899, "c": 7.604, "beta": 106.78}, "sites": [["La", "4e", 0.302, 0.1761, 0.4176], ["Y", "2a", 0, 0, 0], ["Y", "4e", 0.2542, 0.6791, 0.2448], ["Si", "4e", 0.0054, 0.1201, 0.6255], ["Si", "4e", 0.4215, 0.5306, 0.6185]], "relaxed_in": "r²SCAN", "starting_structure": "a calculated one from the Alexandria database"}, "values": {"sites": {"La": {"Vzz_1e21_V_per_m2": 9.78, "asymmetry": 0.3, "Vzz_axis": "towards a neighbouring Si", "isotope": "139La", "quadrupole_coupling_size_MHz": 48.7, "highest_NQR_line_MHz": 10.3}, "Y1": {"Vzz_1e21_V_per_m2": -4.47, "asymmetry": 0.77}, "Y2": {"Vzz_1e21_V_per_m2": 2.13, "asymmetry": 0.58}, "Si1": {"Vzz_1e21_V_per_m2": 3.35, "asymmetry": 0.22}, "Si2": {"Vzz_1e21_V_per_m2": 3.32, "asymmetry": 0.62}}}, "ground_state": {"method": "r²SCAN", "program": "dft", "energy_above_hull_meV_per_atom": 0, "magnetic_order": "ferromagnetic", "kind_of_order_is_decided_in_this_method": false}, "notes_on_the_results": {"notes": ["At Y1, Y2, Si1 and Si2, a coarser mesh of k-points may change the gradient by up to a quarter, or by 0.04 × 10²¹ V/m² where it is small.", "The remaining notes are on the crystal's structure and ground state.", "The magnetic order is undecided, since the lowest states are too close to rank with confidence. DFT often gives a metal weak moments that the real one lacks, so this one's may not be real."]}, "run_times": {"this_property": ["r²SCAN single point with electric field gradients, 2 runs (18 atoms, spin-polarised): 87 s (192 k-points) and 2.5 min (432 k-points) on 16 vCPUs (AMD EPYC)."]}}